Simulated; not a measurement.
{"formula": "TiPtSi", "space_group": "Pnma", "property": "Seebeck coefficient against doping and temperature", "of": {"carriers": "holes"}, "method": {"name": "Boltzmann equation at a constant relaxation time, on HSE06's bands with spin–orbit coupling, as our own script fitted them to its levels and r²SCAN's", "program": "The DFT code and BoltzTraP2 26.3.1", "known_error": "In our tests on five undoped semimetals at 300 K, it had the wrong sign in two, and missed the measured coefficients by 8 to 79 μV/K, while it gave another, Fe₂VAl, a false gap of about 1 eV. In later tests with the DFT code on ScAs and WSi₂, whose bands overlap by over 1 eV, it had the right signs, and missed their small coefficients by up to 7 μV/K. Our only test on a doped crystal whose bands overlap by over 0.1 eV in r²SCAN was Cu₃SbSe₄, which is really a semiconductor, and there it missed measured coefficients by up to 370 μV/K."}, "notes": ["BoltzTraP2 interpolated the bands from 694 k-points that symmetry leaves distinct, and misses further points near the edges by about 1 meV.", "Each mass is that of one parabolic band with as many holes and the same conductivity or Seebeck coefficient. Those are of the holes alone, and count the undoped crystal's own among them.", "The values without an axis are for grains of all orientations side by side.", "While one sign of carrier conducts, the coefficient depends on how the relaxation time changes with energy, and not on its length. The second set of values has scattering in proportion to the density of states, which in doped crystals missed measurements by more, nearly always falling short, and sometimes had the wrong sign. Among undoped semimetals it had the measured sign in CoSi, NbP, NbAs, TaAs and ScAs, but on r²SCAN's bands not in Fe₂VAl.", "Doping only moves the Fermi level in the static crystal's bands, which is crude at 10²¹ per cm³. Phonon drag and polarons are left out, and whether the crystal can be so doped or so heated isn't calculated."], "caution": "Some of these results are doubtful; see the notes after them.", "structure": {"cell": {"a": 6.352, "b": 3.792, "c": 7.346}, "sites": [["Ti", "4c", 0.0267, 0.25, 0.1739], ["Pt", "4c", 0.1478, 0.25, 0.5657], ["Si", "4c", 0.258, 0.25, 0.8763]], "relaxed_in": "r²SCAN", "starting_structure": "a calculated one from the Materials Project"}, "values": {"net_doping_per_cm3": [1e+18, 1e+19, 1e+20, 1e+21], "seebeck_coefficient_microvolt_per_K": {"300 K": [24, 27, 45, 49], "600 K": [12, 13, 27, 68], "900 K": [4, 5, 12, 60]}, "seebeck_coefficient_with_scattering_by_density_of_states_microvolt_per_K": {"300 K": [-41, -41, -35, -10], "600 K": [-45, -45, -47, -35], "900 K": [-39, -39, -41, -46]}, "seebeck_coefficient_by_axis_microvolt_per_K": {"a": {"300 K": [45, 47, 62, 55], "600 K": [42, 43, 56, 80], "900 K": [32, 33, 41, 77]}, "b": {"300 K": [7, 10, 28, 51], "600 K": [-8, -6, 8, 71], "900 K": [-9, -9, 0, 64]}, "c": {"300 K": [30, 33, 52, 43], "600 K": [14, 16, 28, 53], "900 K": [1, 1, 7, 39]}}, "conductivity_over_relaxation_time_1e18_per_ohm_m_s": {"300 K": [18, 18, 20, 44], "600 K": [25, 25, 26, 39], "900 K": [32, 32, 32, 39]}, "conductivity_over_relaxation_time_by_axis_1e18_per_ohm_m_s": {"a": {"300 K": [14, 14, 16, 38], "600 K": [19, 19, 19, 34], "900 K": [23, 24, 24, 32]}, "b": {"300 K": [23, 23, 24, 47], "600 K": [33, 33, 32, 45], "900 K": [43, 43, 43, 49]}, "c": {"300 K": [18, 18, 20, 46], "600 K": [25, 25, 26, 38], "900 K": [30, 30, 31, 36]}}, "undoped_seebeck_coefficient_microvolt_per_K": {"300 K": 24, "600 K": 11, "900 K": 4}, "undoped_seebeck_coefficient_with_scattering_by_density_of_states_microvolt_per_K": {"300 K": -41, "600 K": -45, "900 K": -39}, "undoped_seebeck_coefficient_by_axis_microvolt_per_K": {"a": {"300 K": 45, "600 K": 42, "900 K": 32}, "b": {"300 K": 7, "600 K": -8, "900 K": -10}, "c": {"300 K": 30, "600 K": 14, "900 K": 1}}, "undoped_conductivity_over_relaxation_time_1e18_per_ohm_m_s": {"300 K": 18, "600 K": 25, "900 K": 32}, "undoped_conductivity_over_relaxation_time_by_axis_1e18_per_ohm_m_s": {"a": {"300 K": 14, "600 K": 19, "900 K": 23}, "b": {"300 K": 23, "600 K": 33, "900 K": 43}, "c": {"300 K": 18, "600 K": 25, "900 K": 30}}, "undoped_carriers_of_each_sign_per_cm3": {"300 K": 1.1e+20, "600 K": 2.2e+20, "900 K": 3.9e+20}, "fermi_level_below_the_valence_band_top_eV": {"300 K": [0.06, 0.06, 0.08, 0.17], "600 K": [0.04, 0.04, 0.05, 0.15], "900 K": [0.02, 0.02, 0.03, 0.12]}, "conductivity_mass_in_electron_masses": {"300 K": [0.38, 0.38, 0.41, 0.66], "600 K": [0.61, 0.61, 0.63, 0.85], "900 K": [0.89, 0.89, 0.9, 1.1]}, "seebeck_mass_in_electron_masses": {"300 K": [1.7, 1.7, 1.8, 1.9], "600 K": [1.9, 1.9, 1.9, 1.9], "900 K": [2.0, 2.0, 2.0, 1.9]}, "highest_power_factor_over_relaxation_time_1e10_W_per_m_K2_s": {"300 K": 13, "600 K": 18, "900 K": 14}, "doping_at_that_power_factor_per_cm3": {"300 K": 6e+20, "600 K": 1e+21, "900 K": 1e+21}, "seebeck_coefficient_at_that_power_factor_microvolt_per_K": {"300 K": 61, "600 K": 68, "900 K": 60}, "overlap_of_these_bands_eV": 0.16}, "ground_state": {"method": "r²SCAN", "program": "dft", "energy_above_hull_meV_per_atom": 0, "magnetic_order": "none"}, "notes_on_the_results": {"notes": ["The bands are r²SCAN's, corrected by a fit to HSE06's own levels at 54 k-points. Near the edges the fit misses a point that is left out of it by about 16 meV, on average.", "The bands have an overlap of 0.16 eV, against an overlap of 0.15 eV in r²SCAN with spin–orbit coupling. A narrow gap or an overlap can change much with the method, and these results with it.", "Within 0.3 eV of their top, the valence bands have maxima at a point near k = (0, 0, 0.31) (2 valleys), at a point near k = (0.32, 0, 0) (2 valleys, 0.01 eV lower) and at a point near k = (0.3, 0.14, 0.33) (8 valleys, 0.06 eV lower). Here k is in the reciprocal axes of the conventional cell. Near the valence band's top the fit misses one of HSE06's own levels by 56 meV, so a valley there may be only the fit's, and the holes' masses and coefficients may be well off. Valleys with a barrier of under 15 meV between them count as one.", "If the real crystal has a gap, even HSE06 may leave it too narrow or closed, since the structure was relaxed without one, which can move the bonds that set it.", "The undoped crystal's own electrons and holes change the coefficient by 10 μV/K or more up to 10²⁰ per cm³ at 300 K, up to 10²¹ at 600 K and up to 10²¹ at 900 K, and the second set's often at heavier doping and lower temperature too. Those values hang on the overlap, and on giving electrons and holes the same relaxation time.", "The undoped values hang on the overlap, and the coefficient above all on the assumption that electrons and holes have the same relaxation time. At 300, 600 and 900 K the two sets disagree even in its sign, so the bands alone don't settle it.", "The highest power factor is sought among the dopings of 10¹⁷ to 10²¹ per cm³ that give the coefficient the carriers' own sign, and leave the Fermi level within 0.5 eV of the overlap. At 600 and 900 K it is still rising at one of those limits. At 300, 600 and 900 K its coefficient is under 100 μV/K in size, so the carriers' own conduction of heat would leave a poor thermoelectric.", "The remaining notes are on the crystal's structure and ground state.", "The ground state's bands, in r²SCAN, touch or overlap only slightly, and that functional can close a real gap."]}, "run_times": {"this_property": ["r²SCAN+SOC single point with band energies, 13 runs (12 atoms, 320 k-points): from 25 s (bands at 4 k-points) to 75 s (bands at 52 k-points) on 16 vCPUs, summing to 8.0 min.", "Gaussian-process model of a hybrid's correction to the bands, 4 runs: 3 to 5 s each on 4 vCPUs (Intel Xeon), summing to 16 s.", "HSE06+SOC single point with band energies, 4 runs (12 atoms, 45 k-points, light settings): from 8.1 min (bands at 9 k-points) to 12 min (bands at 12 k-points) on 16 vCPUs (AMD EPYC), summing to 39 min.", "BoltzTraP2, band interpolation and Boltzmann transport (12 atoms, 11 bands, 694 irreducible k-points): 22 s on 4 vCPUs (Intel Xeon).", "BoltzTraP2, band interpolation and search for valleys (12 atoms, 11 bands, 694 irreducible k-points): 18 s on 4 vCPUs (Intel Xeon).", "Together these used 13 vCPU-hours."]}}